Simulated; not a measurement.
{"formula": "Cu2ZnB2O6", "space_group": "P2_1/c", "property": "electric field gradients and quadrupole couplings", "method": {"name": "r²SCAN+U (U = 3 eV on Cu)", "program": "dft", "known_error": "In our tests on 74 crystals, none a known magnet or with a U, 83 quadrupole couplings lay typically 10% from the measured ones, but small ones can be far off, and in four salts with nearly degenerate d orbitals Fe's Mössbauer splittings were mostly 1.6 to 3 times too large."}, "notes": ["The gradients are for atoms at rest. Vzz is the tensor's principal value of largest size. A coupling is the size of eQVzz/h, for the isotope's tabulated quadrupole moment Q (Stone, IAEA, INDC(NDS)-0833, 2021). A site's number counts its element's sites in the structure's order.", "The gradients are those of the magnetic state, whose order, uneven filling of the orbitals or slight distortion can give a site a gradient or an asymmetry that the structure's symmetry forbids. Where it makes a site's atoms differ, the largest is given. An NQR line leaves out the hyperfine field of that order, which would split it.", "The remaining notes are on the crystal's structure and ground state.", "In our tests on ten oxides and oxychlorides of divalent Cu, the gap in r²SCAN with a U missed measured ones by 0.4 eV on average, and was from 1.0 too narrow to 0.4 too wide.", "r²SCAN+U can choose the wrong magnetic order, or give one to a crystal that really has none."], "caution": "Some of these results are doubtful; see the notes after them.", "values": {"sites": {"Cu1": {"Vzz_1e21_V_per_m2": -13.0, "asymmetry": 0.24, "Vzz_axis": "at 87° to its shortest bond (to O)", "isotope": "63Cu", "quadrupole_coupling_size_MHz": 69.3, "highest_NQR_line_MHz": 35.0}, "Cu2": {"Vzz_1e21_V_per_m2": -12.5, "asymmetry": 0.11, "Vzz_axis": "at 87° to its shortest bond (to O)", "isotope": "63Cu", "quadrupole_coupling_size_MHz": 66.5, "highest_NQR_line_MHz": 33.3}, "Zn": {"Vzz_1e21_V_per_m2": -4.0, "asymmetry": 0.64, "isotope": "67Zn", "quadrupole_coupling_size_MHz": 11.8, "highest_NQR_line_MHz": 3.31}, "B1": {"Vzz_1e21_V_per_m2": 2.49, "asymmetry": 0.46, "isotope": "11B", "quadrupole_coupling_size_MHz": 2.45, "highest_NQR_line_MHz": 1.27}, "B2": {"Vzz_1e21_V_per_m2": 2.41, "asymmetry": 0.68, "isotope": "11B", "quadrupole_coupling_size_MHz": 2.37, "highest_NQR_line_MHz": 1.27}, "O1": {"Vzz_1e21_V_per_m2": 4.97, "asymmetry": 0.32, "isotope": "17O", "quadrupole_coupling_size_MHz": 3.08, "highest_NQR_line_MHz": 0.906}, "O2": {"Vzz_1e21_V_per_m2": 4.84, "asymmetry": 0.48, "isotope": "17O", "quadrupole_coupling_size_MHz": 2.99, "highest_NQR_line_MHz": 0.862}, "O3": {"Vzz_1e21_V_per_m2": 2.46, "asymmetry": 0.94, "isotope": "17O", "quadrupole_coupling_size_MHz": 1.52, "highest_NQR_line_MHz": 0.407}, "O4": {"Vzz_1e21_V_per_m2": 4.79, "asymmetry": 0.44, "isotope": "17O", "quadrupole_coupling_size_MHz": 2.96, "highest_NQR_line_MHz": 0.858}, "O5": {"Vzz_1e21_V_per_m2": 5.16, "asymmetry": 0.51, "isotope": "17O", "quadrupole_coupling_size_MHz": 3.2, "highest_NQR_line_MHz": 0.916}, "O6": {"Vzz_1e21_V_per_m2": 7.72, "asymmetry": 0.25, "isotope": "17O", "quadrupole_coupling_size_MHz": 4.78, "highest_NQR_line_MHz": 1.42}}}, "structure": {"cell": {"a": 3.252, "b": 14.861, "c": 9.166, "beta": 94.71}, "sites": [["Cu", "4e", 0.1663, 0.2406, 0.1216], ["Cu", "4e", 0.1948, 0.0432, 0.6368], ["Zn", "4e", 0.2857, 0.6381, 0.6323], ["B", "4e", 0.3161, 0.6522, 0.0952], ["B", "4e", 0.346, 0.0799, 0.1656], ["O", "4e", 0.1591, 0.1164, 0.0414], ["O", "4e", 0.1788, 0.5733, 0.0361], ["O", "4e", 0.1872, 0.1558, 0.738], ["O", "4e", 0.2761, 0.7333, 0.0281], ["O", "4e", 0.3973, 0.506, 0.7053], ["O", "4e", 0.4842, 0.1519, 0.2627]], "relaxed_in": "r²SCAN+U (U = 3 eV on Cu)", "starting_structure": "a calculated one from the Materials Cloud three-dimensional crystals database, as copied in the data set Massive Atomic Diversity"}, "ground_state": {"method": "r²SCAN+U", "program": "dft", "energy_above_hull_meV_per_atom": 42, "magnetic_order": "antiferromagnetic"}, "notes_on_the_results": {"notes": ["By Löwdin's projections, Cu1's d orbitals hold 9.28 electrons, and dxy + dx²−y² − (dxz + dyz)/2 − dz² is −0.63, with z along the axis of Vzz; Cu2's d orbitals hold 9.27 electrons, and dxy + dx²−y² − (dxz + dyz)/2 − dz² is −0.65, with z along the axis of Vzz. These counts move charge from anions to cations, so they compare only between sites with like neighbours, and to about 0.03 electron. A positive imbalance makes Vzz more positive, but uneven p orbitals, which aren't counted, often outweigh it.", "Where the asymmetry is near 1, Vzz's sign and axis say little.", "The remaining notes are on the crystal's structure and ground state.", "The electrons with a U may settle in several states, and this is the lowest that a search found in this cell."]}, "run_times": {"this_property": ["r²SCAN+U single point with electric field gradients (44 atoms, 96 k-points, spin-polarised): 2.7 min on 16 vCPUs (AMD EPYC).", "r²SCAN+U single point (44 atoms, 96 k-points, spin-polarised): 4.0 min on 16 vCPUs (AMD EPYC).", "Together these used 1.8 vCPU-hours."]}}